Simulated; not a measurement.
{"series": "Ions by the loss of OiPr from Zn(OiPr)X, in the gas", "what_changes": "the ligand X", "about": "These values are gathered from the members' own records, and the series may have further members that aren't given here. A pair of members is compared in the methods that have both. The methods disagree on it if two put it in opposite orders, each by more than any stated margin, and it's otherwise too close to tell if one is within that margin. Signs are counted likewise. A percentage is null where the mean size is within the margin. Agreement between methods doesn't show that they're right.", "quantities": [{"quantity": "the threshold at 0 K of dissociative attachment, with the electron on what is lost, in eV", "methods_and_checks": ["A threshold is the least energy that an electron has to bring for the parts at rest, with no barrier or resonance calculated, and a negative one means that the step gives out energy. Single points in PySCF, in a triple-zeta basis with diffuse functions (quadruple zeta for CCSD(T)), on ωB97X-D3(BJ) structures, with a shared spin–orbit shift and, unless the value is vertical, zero-point energy. A member may never have been made. Each ion has the lowest form that any start reached. Other isomers weren't searched for, and may lie lower. Thresholds of attachment aren't checked against measurements."], "members": [{"member": "e⁻ + ZnH(OiPr) → ZnH + OiPr⁻ (X = H)", "ωB97M-V": 2.04, "PBE0-D3(BJ)": 1.96, "r²SCAN-D4": 1.95, "B2GP-PLYP-D3(BJ)": 2.08, "CCSD(T)": 2.23}, {"member": "e⁻ + ZnMe(OiPr) → ZnMe + OiPr⁻ (X = Me)", "ωB97M-V": 2.07, "PBE0-D3(BJ)": 1.99, "r²SCAN-D4": 1.98, "B2GP-PLYP-D3(BJ)": 2.08, "CCSD(T)": 2.23}, {"member": "e⁻ + ZnEt(OiPr) → ZnEt + OiPr⁻ (X = Et)", "ωB97M-V": 2.02, "PBE0-D3(BJ)": 1.94, "r²SCAN-D4": 1.92, "B2GP-PLYP-D3(BJ)": 2.03}, {"member": "e⁻ + ZnCl(OiPr) → ZnCl + OiPr⁻ (X = Cl)", "ωB97M-V": 1.85, "PBE0-D3(BJ)": 1.78, "r²SCAN-D4": 1.77, "B2GP-PLYP-D3(BJ)": 1.87, "CCSD(T)": 2.05}, {"member": "e⁻ + Zn(OiPr)2 → Zn(OiPr) + OiPr⁻ (X = OiPr, isopropoxo)", "ωB97M-V": 1.92, "PBE0-D3(BJ)": 1.85, "r²SCAN-D4": 1.81, "B2GP-PLYP-D3(BJ)": 1.93}], "agreement": {"margin": 0.05, "all methods": {"on_each_member's_sign": {"agree": 5, "disagree": 0}, "on_each_pair's_order": {"agree": 6, "disagree": 0, "too_close_to_tell": 4}}, "PBE0-D3(BJ) against ωB97M-V": {"on_each_member's_sign": {"agree": 5, "disagree": 0}, "on_each_pair's_order": {"agree": 7, "disagree": 0, "too_close_to_tell": 3}, "mean_difference": -0.076, "mean_absolute_difference_as_percent_of_the_mean_size": 3.8, "mean_absolute_difference_in_changes_between_members_as_percent_of_their_mean_size": 5.4}, "r²SCAN-D4 against ωB97M-V": {"on_each_member's_sign": {"agree": 5, "disagree": 0}, "on_each_pair's_order": {"agree": 6, "disagree": 0, "too_close_to_tell": 4}, "mean_difference": -0.094, "mean_absolute_difference_as_percent_of_the_mean_size": 4.7, "mean_absolute_difference_in_changes_between_members_as_percent_of_their_mean_size": 12.5}, "B2GP-PLYP-D3(BJ) against ωB97M-V": {"on_each_member's_sign": {"agree": 5, "disagree": 0}, "on_each_pair's_order": {"agree": 7, "disagree": 0, "too_close_to_tell": 3}, "mean_difference": 0.018, "mean_absolute_difference_as_percent_of_the_mean_size": 0.9, "mean_absolute_difference_in_changes_between_members_as_percent_of_their_mean_size": 12.5}, "CCSD(T) against ωB97M-V": {"on_each_member's_sign": {"agree": 3, "disagree": 0}, "on_each_pair's_order": {"agree": 2, "disagree": 0, "too_close_to_tell": 1}, "mean_difference": 0.183, "mean_absolute_difference_as_percent_of_the_mean_size": 9.2, "mean_absolute_difference_in_changes_between_members_as_percent_of_their_mean_size": 18.2}}}, {"quantity": "the threshold at 0 K of dissociative ionisation, in eV", "methods_and_checks": ["A threshold is the least energy that an electron has to bring for the parts at rest, with no barrier or resonance calculated, and a negative one means that the step gives out energy. Single points in PySCF, in a triple-zeta basis with diffuse functions (quadruple zeta for CCSD(T)), on ωB97X-D3(BJ) structures, with a shared spin–orbit shift and, unless the value is vertical, zero-point energy. A member may never have been made. Each ion has the lowest form that any start reached. Other isomers weren't searched for, and may lie lower. The check that follows covers only the members that are marked as within it. On 16 measured thresholds of dissociative ionisation (of halomethanes, three hydrides and three carbonyls), ωB97M-V is off by a mean of 0.25 eV (2.1%), which passes the limit of 3% that was set beforehand, as do its trends."], "members": [{"member": "e⁻ + ZnH(OiPr) → ZnH⁺ + OiPr + 2 e⁻ (X = H)", "ωB97M-V": 11.58, "PBE0-D3(BJ)": 11.52, "r²SCAN-D4": 11.73, "B2GP-PLYP-D3(BJ)": 11.73, "CCSD(T)": 11.87}, {"member": "e⁻ + ZnMe(OiPr) → ZnMe⁺ + OiPr + 2 e⁻ (X = Me)", "ωB97M-V": 11.05, "PBE0-D3(BJ)": 10.92, "r²SCAN-D4": 11.09, "B2GP-PLYP-D3(BJ)": 11.1, "CCSD(T)": 11.3}, {"member": "e⁻ + ZnEt(OiPr) → ZnEt⁺ + OiPr + 2 e⁻ (X = Et)", "ωB97M-V": 10.72, "PBE0-D3(BJ)": 10.55, "r²SCAN-D4": 10.68, "B2GP-PLYP-D3(BJ)": 10.74}, {"member": "e⁻ + ZnCl(OiPr) → ZnCl⁺ + OiPr + 2 e⁻ (X = Cl)", "ωB97M-V": 12.45, "PBE0-D3(BJ)": 12.38, "r²SCAN-D4": 12.57, "B2GP-PLYP-D3(BJ)": 12.57, "CCSD(T)": 12.74}, {"member": "e⁻ + Zn(OiPr)2 → Zn(OiPr)⁺ + OiPr + 2 e⁻ (X = OiPr, isopropoxo)", "note": "In ωB97M-V the form found of Zn(OiPr)⁺ lies 1.31 eV above Zn and OiPr⁺ (rearranged), so it's at best metastable, and a loose complex of those would be lower.", "ωB97M-V": 11.71, "PBE0-D3(BJ)": 11.52, "r²SCAN-D4": 11.58, "B2GP-PLYP-D3(BJ)": 11.76}], "agreement": {"margin": 0.05, "all methods": {"on_each_member's_sign": {"agree": 5, "disagree": 0}, "on_each_pair's_order": {"agree": 9, "disagree": 1}}, "PBE0-D3(BJ) against ωB97M-V": {"on_each_member's_sign": {"agree": 5, "disagree": 0}, "on_each_pair's_order": {"agree": 9, "disagree": 0, "too_close_to_tell": 1}, "mean_difference": -0.124, "mean_absolute_difference_as_percent_of_the_mean_size": 1.1, "mean_absolute_difference_in_changes_between_members_as_percent_of_their_mean_size": 8.7}, "r²SCAN-D4 against ωB97M-V": {"on_each_member's_sign": {"agree": 5, "disagree": 0}, "on_each_pair's_order": {"agree": 9, "disagree": 1}, "mean_difference": 0.028, "mean_absolute_difference_as_percent_of_the_mean_size": 0.8, "mean_absolute_difference_in_changes_between_members_as_percent_of_their_mean_size": 17.5}, "B2GP-PLYP-D3(BJ) against ωB97M-V": {"on_each_member's_sign": {"agree": 5, "disagree": 0}, "on_each_pair's_order": {"agree": 9, "disagree": 0, "too_close_to_tell": 1}, "mean_difference": 0.078, "mean_absolute_difference_as_percent_of_the_mean_size": 0.7, "mean_absolute_difference_in_changes_between_members_as_percent_of_their_mean_size": 8.0}, "CCSD(T) against ωB97M-V": {"on_each_member's_sign": {"agree": 3, "disagree": 0}, "on_each_pair's_order": {"agree": 3, "disagree": 0}, "mean_difference": 0.277, "mean_absolute_difference_as_percent_of_the_mean_size": 2.4, "mean_absolute_difference_in_changes_between_members_as_percent_of_their_mean_size": 2.9}}}, {"quantity": "the threshold at 0 K of dissociative attachment, with the electron on what remains, in eV", "methods_and_checks": ["A threshold is the least energy that an electron has to bring for the parts at rest, with no barrier or resonance calculated, and a negative one means that the step gives out energy. Single points in PySCF, in a triple-zeta basis with diffuse functions (quadruple zeta for CCSD(T)), on ωB97X-D3(BJ) structures, with a shared spin–orbit shift and, unless the value is vertical, zero-point energy. A member may never have been made. Each ion has the lowest form that any start reached. Other isomers weren't searched for, and may lie lower. Thresholds of attachment aren't checked against measurements."], "members": [{"member": "e⁻ + ZnH(OiPr) → ZnH⁻ + OiPr (X = H)", "ωB97M-V": 2.94, "PBE0-D3(BJ)": 2.82, "r²SCAN-D4": 2.88, "B2GP-PLYP-D3(BJ)": 3.14, "CCSD(T)": 3.21}, {"member": "e⁻ + ZnMe(OiPr) → ZnMe⁻ + OiPr (X = Me)", "ωB97M-V": 2.99, "PBE0-D3(BJ)": 2.87, "r²SCAN-D4": 2.92, "B2GP-PLYP-D3(BJ)": 3.1, "CCSD(T)": 3.2}, {"member": "e⁻ + ZnEt(OiPr) → ZnEt⁻ + OiPr (X = Et)", "ωB97M-V": 2.97, "PBE0-D3(BJ)": 2.86, "r²SCAN-D4": 2.91, "B2GP-PLYP-D3(BJ)": 3.08}, {"member": "e⁻ + ZnCl(OiPr) → ZnCl⁻ + OiPr (X = Cl)", "ωB97M-V": 1.42, "PBE0-D3(BJ)": 1.35, "r²SCAN-D4": 1.4, "B2GP-PLYP-D3(BJ)": 1.55, "CCSD(T)": 1.72}, {"member": "e⁻ + Zn(OiPr)2 → Zn(OiPr)⁻ + OiPr (X = OiPr, isopropoxo)", "ωB97M-V": 1.92, "PBE0-D3(BJ)": 1.84, "r²SCAN-D4": 1.86, "B2GP-PLYP-D3(BJ)": 2.04}], "agreement": {"margin": 0.05, "all methods": {"on_each_member's_sign": {"agree": 5, "disagree": 0}, "on_each_pair's_order": {"agree": 7, "disagree": 0, "too_close_to_tell": 3}}, "PBE0-D3(BJ) against ωB97M-V": {"on_each_member's_sign": {"agree": 5, "disagree": 0}, "on_each_pair's_order": {"agree": 7, "disagree": 0, "too_close_to_tell": 3}, "mean_difference": -0.1, "mean_absolute_difference_as_percent_of_the_mean_size": 4.1, "mean_absolute_difference_in_changes_between_members_as_percent_of_their_mean_size": 3.3}, "r²SCAN-D4 against ωB97M-V": {"on_each_member's_sign": {"agree": 5, "disagree": 0}, "on_each_pair's_order": {"agree": 7, "disagree": 0, "too_close_to_tell": 3}, "mean_difference": -0.054, "mean_absolute_difference_as_percent_of_the_mean_size": 2.2, "mean_absolute_difference_in_changes_between_members_as_percent_of_their_mean_size": 2.4}, "B2GP-PLYP-D3(BJ) against ωB97M-V": {"on_each_member's_sign": {"agree": 5, "disagree": 0}, "on_each_pair's_order": {"agree": 7, "disagree": 0, "too_close_to_tell": 3}, "mean_difference": 0.134, "mean_absolute_difference_as_percent_of_the_mean_size": 5.5, "mean_absolute_difference_in_changes_between_members_as_percent_of_their_mean_size": 4.8}, "CCSD(T) against ωB97M-V": {"on_each_member's_sign": {"agree": 3, "disagree": 0}, "on_each_pair's_order": {"agree": 2, "disagree": 0, "too_close_to_tell": 1}, "mean_difference": 0.26, "mean_absolute_difference_as_percent_of_the_mean_size": 10.6, "mean_absolute_difference_in_changes_between_members_as_percent_of_their_mean_size": 5.7}}}]}